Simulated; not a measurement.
{"formula": "YbRh2", "space_group": "Fd-3m", "property": "a calculation that gave no result", "of": {"calculation": "a slab", "settings": {"faces": 3, "most_electrons": 2100, "hybrid_electrons": 1200, "states": true, "thickness": 12, "hybrid": false}, "face": "(1 1 1)", "cut": "2 of 3"}, "method": {"name": "a slab, for the crystal as relaxed in r²SCAN", "program": "dft"}, "notes": ["The remaining notes are on the crystal's structure and ground state.", "r²SCAN binds trivalent Yb too weakly, by about 0.6 eV for each Yb atom beyond its usual error, and divalent YbCl₂ by 0.4, in our tests against measurement. It also puts Yb's filled 4f levels too high, which narrows the gap of a compound of divalent Yb or closes it.", "r²SCAN can give a metal moments that are too large, or that the real one lacks, and can choose the wrong order."], "caution": "Some of these results are doubtful; see the notes after them.", "structure": {"origin_choice": 2, "cell": {"a": 7.462}, "sites": [["Yb", "8a", 0.125, 0.125, 0.125], ["Rh", "16d", 0.5, 0.5, 0.5]], "relaxed_in": "r²SCAN", "starting_structure": "a measured one from the Crystallography Open Database"}, "ground_state": {"method": "r²SCAN", "program": "dft", "energy_above_hull_meV_per_atom": 0, "magnetic_order": "antiferromagnetic"}, "notes_on_the_results": {"notes": ["Those differ slightly, which adds to the error of any difference between the runs, and can by itself fail a check.", "The slab of (1 1 1) gave no values. A run needed more time or memory than it was given."]}, "run_times": {"this_calculation": ["The learned potential PET-OMat, first guess at the structure, which DFT may not use (12 atoms): 10 s on 4 vCPUs (AMD EPYC).", "The learned potential PET-OMat, screening and relaxations of candidate slabs, 3 runs (at most 96 atoms): from 48 s (1 face) to 2.4 min (7 faces) on 16 vCPUs (AMD EPYC), summing to 4.3 min.", "r²SCAN relaxation in a fixed cell, 4 runs (spin-polarised, cell with vacuum): from 4.5 min (48 atoms, 28 k-points, 5 steps) to 17 min (60 atoms, 16 k-points, 6 steps) on 16 vCPUs (AMD EPYC), summing to 45 min.", "r²SCAN single point, 9 runs (spin-polarised): from 51 s (12 atoms, 1,089 k-points) to 46 min (60 atoms, 36 k-points, cell with vacuum) on 16 vCPUs (AMD EPYC), summing to 90 min.", "r²SCAN relaxation in a fixed cell, with its SCF unconverged, 4 runs (spin-polarised, cell with vacuum): from 14 min (24 atoms, 49 k-points) to 79 min (48 atoms, 25 k-points) on 16 vCPUs (AMD EPYC), summing to 3.8 h.", "r²SCAN relaxation in a fixed cell, unfinished, 2 runs (36 atoms, 28 k-points, spin-polarised, cell with vacuum): 5.0 h each on 32 vCPUs (AMD EPYC).", "r²SCAN relaxation in a fixed cell, 2 runs (spin-polarised, cell with vacuum): 61 min (24 atoms, 49 k-points, 4 steps) and 3.3 h (48 atoms, 25 k-points, 5 steps) on 32 vCPUs (AMD EPYC).", "r²SCAN single point, with its SCF unconverged (24 atoms, 121 k-points, spin-polarised, cell with vacuum): 55 min on 16 vCPUs (AMD EPYC).", "r²SCAN single point (24 atoms, 121 k-points, spin-polarised, cell with vacuum): 87 min on 32 vCPUs (Intel Xeon).", "r²SCAN single point (24 atoms, 576 k-points, spin-polarised): 6.9 min on 16 vCPUs (AMD EPYC).", "Together these used 618 vCPU-hours."]}}